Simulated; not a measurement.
{"material": "amorphous Sc₁O₁.₀₉N₀.₂₇ on 3C-SiC", "family": "amorphous insulators on silicon, germanium and other cubic channels", "design": {"channel": "3C-SiC", "host": "Sc", "guest": null, "share": 0.2, "nitrogen": 0.2}, "what": "one periodic stack of amorphous Sc₁O₁.₀₉N₀.₂₇ and 3C-SiC(001), with two interfaces", "formula": "Sc38C60N14O56Si70", "method": "A stack is periodic, with two abrupt interfaces on 3C-SiC(001), and has no native oxide, interlayer, hydrogen or fixed charge. Both of the channel's faces end in Si. The insulator has just enough extra anions to take the electrons of the faces' cut bonds. The insulator was melted and quenched between the faces by the learned potential PET-MAD, with every mass set to 25 u, under restraints that keep the channel whole, its back bonds free of anions, the anions apart and the film unpolarised. Then r²SCAN relaxed it for up to about eight steps at one k-point, with the channel's inner planes held, and lined up the two sides by the potentials at their atoms. The insulator's edges are medians over 6 cells of the glass alone, which PET-MAD quenched and r²SCAN relaxed. They are from PBE0 with 1/ε∞ of exact exchange, in one snapshot of PET-MAD's zero-point and 300 K vibrations. The channel's edges are HSE06's at r²SCAN's lattice, with the valence edge raised as spin–orbit coupling raises r²SCAN's. The code is our DFT code, but for the channel's lattice and spin–orbit shift and the glass's ε∞, which are VASP's.", "check_against_measurements": {"summary": "This method failed its check, against internal photoemission from one group on 12 channels and photoemission from seven groups on silicon. Between channels, a change in the insulator's conduction edge over the channel's valence edge was 0.68 eV off (root mean square), where 0.5 was allowed and predicting no change gives 0.70. A change of insulator was 0.69 eV off for electrons, against 0.64, and 0.87 for holes, against 0.92. Without silica, both were about twice as far off as predicting no change. Against internal photoemission, the conduction edges of insulators other than silica lay 0.5 eV too low on silicon, on average, and 0.5 eV too high on germanium. Barriers for holes were 0.7 eV too high on average, and Al₂O₃'s and HfO₂'s on silicon 0.9 to 2.3 eV too high. Nine of the alloy channels weren't compared, SiGe among them. The channel's gap, which the barrier for electrons subtracts, is unchecked, as are the density, the permittivity and the bonds.", "properties": {}}, "caveats": ["The potential feels no long-range field, and it sets where the ions near the interface end up, and so the interface's dipole. Melting eight pairs again in r²SCAN moved their mean barriers by up to 0.7 eV, and the standard errors leave that out.", "A stack has a gap if r²SCAN gives it over 0.3 eV at its one k-point. The others are averaged in, and the mean is unsound if they are the majority.", "By our own rule, a cell is partly crystallised if its cations' strongest Bragg peak is over half a perfect crystal's. Glassy ones have 0.15 to 0.4 of it, and some lie between.", "The hybrid's gaps of these glasses can miss those of real films by about 2 eV either way. Silica's is 9.9 eV against a measured 8.9 (Afanas'ev and Stesmans, 2000)."], "this_stack": {"electron_barrier_ev": 1.574, "hole_barrier_ev": 0.465, "r2scan_gap_at_one_k_point_ev": 2.23}, "mean_of_all_stacks": {"electron_barrier_ev": 1.811, "hole_barrier_ev": 0.227, "percent_with_a_gap": 100.0}, "partly_crystallised": false, "strongest_bragg_peak_of_the_cations": 0.356, "mean_atom_of_the_channel_faces": {"bonds_to_insulator_anions": 2.0, "bonds_to_insulator_cations": 0.05, "bonds_along_the_face": 0.0, "share_with_under_four_bonds": 0.0}, "largest_force_left_ev_angstrom": 0.105, "quench_ps": 13.8, "structure_from_learned_potential": {"lattice_angstrom": [[8.708, 4.354, 0.0], [-4.354, 8.708, 0.0], [0.0, 0.0, 30.464]], "sites_fractional": [["Si", 0.9966, 0.9983, 0.4257], ["Si", 0.282, 0.0947, 0.4221], ["Si", 0.2151, 0.4063, 0.4245], ["Si", 0.4999, 0.5007, 0.4274], ["Si", 0.4243, 0.8073, 0.4325], ["Si", 0.7007, 0.8995, 0.4287], ["Si", 0.5655, 0.1878, 0.4349], ["Si", 0.9199, 0.305, 0.4296], ["Si", 0.7787, 0.5866, 0.4254], ["Si", 0.0704, 0.6992, 0.4345], ["C", 0.2474, 0.2518, 0.3899], ["C", 0.351, 0.9462, 0.3924], ["C", 0.4528, 0.6531, 0.3937], ["C", 0.546, 0.3428, 0.3953], ["C", 0.6464, 0.0539, 0.3959], ["C", 0.7487, 0.7488, 0.3927], ["C", 0.8491, 0.4427, 0.3918], ["C", 0.9515, 0.1516, 0.3929], ["C", 0.0452, 0.8453, 0.3939], ["C", 0.1497, 0.5592, 0.3956], ["Si", 0.0978, 0.2008, 0.3555], ["Si", 0.1996, 0.8951, 0.3576], ["Si", 0.3008, 0.6058, 0.3584], ["Si", 0.4009, 0.2986, 0.3562], ["Si", 0.4996, 0.0003, 0.3573], ["Si", 0.5991, 0.7003, 0.3568], ["Si", 0.6977, 0.3941, 0.3577], ["Si", 0.7967, 0.1031, 0.3583], ["Si", 0.8975, 0.798, 0.3568], ["Si", 0.9995, 0.5011, 0.3574], ["C", 0.15, 0.05, 0.3216], ["C", 0.45, 0.15, 0.3216], ["C", 0.35, 0.45, 0.3216], ["C", 0.65, 0.55, 0.3216], ["C", 0.55, 0.85, 0.3216], ["C", 0.85, 0.95, 0.3216], ["C", 0.75, 0.25, 0.3216], ["C", 0.05, 0.35, 0.3216], ["C", 0.95, 0.65, 0.3216], ["C", 0.25, 0.75, 0.3216], ["Si", 0.0, 0.0, 0.2858], ["Si", 0.3, 0.1, 0.2858], ["Si", 0.2, 0.4, 0.2858], ["Si", 0.5, 0.5, 0.2858], ["Si", 0.4, 0.8, 0.2858], ["Si", 0.7, 0.9, 0.2858], ["Si", 0.6, 0.2, 0.2858], ["Si", 0.9, 0.3, 0.2858], ["Si", 0.8, 0.6, 0.2858], ["Si", 0.1, 0.7, 0.2858], ["C", 0.25, 0.25, 0.2501], ["C", 0.35, 0.95, 0.2501], ["C", 0.45, 0.65, 0.2501], ["C", 0.55, 0.35, 0.2501], ["C", 0.65, 0.05, 0.2501], ["C", 0.75, 0.75, 0.2501], ["C", 0.85, 0.45, 0.2501], ["C", 0.95, 0.15, 0.2501], ["C", 0.05, 0.85, 0.2501], ["C", 0.15, 0.55, 0.2501], ["Si", 0.1, 0.2, 0.2144], ["Si", 0.2, 0.9, 0.2144], ["Si", 0.3, 0.6, 0.2144], ["Si", 0.4, 0.3, 0.2144], ["Si", 0.5, 1.0, 0.2144], ["Si", 0.6, 0.7, 0.2144], ["Si", 0.7, 0.4, 0.2144], ["Si", 0.8, 0.1, 0.2144], ["Si", 0.9, 0.8, 0.2144], ["Si", 1.0, 0.5, 0.2144], ["C", 0.15, 0.05, 0.1787], ["C", 0.45, 0.15, 0.1787], ["C", 0.35, 0.45, 0.1787], ["C", 0.65, 0.55, 0.1787], ["C", 0.55, 0.85, 0.1787], ["C", 0.85, 0.95, 0.1787], ["C", 0.75, 0.25, 0.1787], ["C", 0.05, 0.35, 0.1787], ["C", 0.95, 0.65, 0.1787], ["C", 0.25, 0.75, 0.1787], ["Si", 0.0, 0.0, 0.1429], ["Si", 0.3, 0.1, 0.1429], ["Si", 0.2, 0.4, 0.1429], ["Si", 0.5, 0.5, 0.1429], ["Si", 0.4, 0.8, 0.1429], ["Si", 0.7, 0.9, 0.1429], ["Si", 0.6, 0.2, 0.1429], ["Si", 0.9, 0.3, 0.1429], ["Si", 0.8, 0.6, 0.1429], ["Si", 0.1, 0.7, 0.1429], ["C", 0.25, 0.25, 0.1072], ["C", 0.35, 0.95, 0.1072], ["C", 0.45, 0.65, 0.1072], ["C", 0.55, 0.35, 0.1072], ["C", 0.65, 0.05, 0.1072], ["C", 0.75, 0.75, 0.1072], ["C", 0.85, 0.45, 0.1072], ["C", 0.95, 0.15, 0.1072], ["C", 0.05, 0.85, 0.1072], ["C", 0.15, 0.55, 0.1072], ["Si", 0.1, 0.2017, 0.0724], ["Si", 0.1993, 0.8981, 0.0717], ["Si", 0.2969, 0.5978, 0.0692], ["Si", 0.4008, 0.2969, 0.0717], ["Si", 0.5016, 0.995, 0.0716], ["Si", 0.5994, 0.6991, 0.0706], ["Si", 0.6992, 0.4023, 0.0713], ["Si", 0.7974, 0.1033, 0.0719], ["Si", 0.8996, 0.8037, 0.0699], ["Si", 0.0039, 0.5048, 0.0691], ["C", 0.1485, 0.0502, 0.0374], ["C", 0.4527, 0.1435, 0.0369], ["C", 0.3496, 0.4418, 0.0343], ["C", 0.6493, 0.5496, 0.0341], ["C", 0.5485, 0.8471, 0.0337], ["C", 0.843, 0.9573, 0.0353], ["C", 0.7494, 0.2537, 0.0357], ["C", 0.0524, 0.3495, 0.035], ["C", 0.9553, 0.6583, 0.0304], ["C", 0.2464, 0.7528, 0.0326], ["Si", 0.9903, 0.024, 0.0028], ["Si", 0.3042, 0.0821, 0.0036], ["Si", 0.2084, 0.3666, 0.9982], ["Si", 0.4987, 0.4956, 0.9985], ["Si", 0.4023, 0.7853, 0.9977], ["Si", 0.6955, 0.9054, 0.9973], ["Si", 0.602, 0.1964, 0.0013], ["Si", 0.898, 0.3104, 0.0006], ["Si", 0.7985, 0.606, 0.999], ["Si", 0.0963, 0.7431, 0.9913], ["O", 0.6549, 0.6622, 0.641], ["Sc", 0.2025, 0.4502, 0.674], ["Sc", 0.5895, 0.958, 0.746], ["N", 0.3668, 0.1794, 0.6066], ["O", 0.3625, 0.644, 0.7867], ["N", 0.5691, 0.8573, 0.4619], ["O", 0.8809, 0.2389, 0.7237], ["O", 0.3899, 0.5802, 0.6964], ["Sc", 0.3517, 0.0956, 0.6966], ["Sc", 0.2871, 0.9163, 0.89], ["N", 0.8837, 0.9161, 0.6573], ["O", 0.8477, 0.4552, 0.9746], ["N", 0.0421, 0.3488, 0.6401], ["Sc", 0.8501, 0.7129, 0.6545], ["Sc", 0.2485, 0.2843, 0.8477], ["Sc", 0.4116, 0.1925, 0.5308], ["O", 0.3475, 0.3095, 0.6941], ["Sc", 0.2025, 0.8914, 0.5127], ["O", 0.1383, 0.4547, 0.7405], ["O", 0.1835, 0.819, 0.5793], ["O", 0.0649, 0.7642, 0.4837], ["Sc", 0.1576, 0.2354, 0.5943], ["O", 0.3145, 0.1295, 0.8882], ["O", 0.9298, 0.7196, 0.5899], ["Sc", 0.126, 0.6359, 0.6008], ["O", 0.6291, 0.2035, 0.868], ["O", 0.7493, 0.7546, 0.9736], ["O", 0.2077, 0.4846, 0.8592], ["O", 0.6401, 0.3967, 0.6576], ["O", 0.1559, 0.712, 0.9419], ["Sc", 0.8521, 0.3546, 0.6072], ["O", 0.6563, 0.1312, 0.7825], ["Sc", 0.0139, 0.3649, 0.5186], ["N", 0.3824, 0.9811, 0.7532], ["O", 0.9554, 0.2259, 0.5636], ["O", 0.0784, 0.3576, 0.4513], ["Sc", 0.1059, 0.8881, 0.6822], ["Sc", 0.5109, 0.119, 0.9126], ["O", 0.145, 0.0431, 0.4515], ["O", 0.5859, 0.414, 0.7458], ["N", 0.6392, 0.0543, 0.9677], ["O", 0.6191, 0.5562, 0.831], ["Sc", 0.9283, 0.6551, 0.5267], ["Sc", 0.3547, 0.7706, 0.7285], ["O", 0.0341, 0.8939, 0.9731], ["Sc", 0.5515, 0.8712, 0.5371], ["O", 0.7879, 0.1847, 0.6403], ["Sc", 0.4653, 0.694, 0.6196], ["Sc", 0.3416, 0.5087, 0.5423], ["O", 0.353, 0.4525, 0.4549], ["O", 0.2626, 0.2178, 0.9756], ["O", 0.8505, 0.9589, 0.4539], ["Sc", 0.6815, 0.2572, 0.7055], ["Sc", 0.6905, 0.9999, 0.6293], ["O", 0.5121, 0.9437, 0.8744], ["Sc", 0.7876, 0.5966, 0.7948], ["Sc", 0.0291, 0.637, 0.7374], ["N", 0.7478, 0.9717, 0.5627], ["Sc", 0.9899, 0.3194, 0.772], ["N", 0.8535, 0.2788, 0.4787], ["Sc", 0.3241, 0.9731, 0.6023], ["Sc", 0.9748, 0.1552, 0.6719], ["O", 0.3002, 0.7678, 0.4645], ["Sc", 0.8453, 0.0876, 0.5169], ["Sc", 0.6105, 0.5775, 0.7014], ["O", 0.5154, 0.8898, 0.6076], ["O", 0.9479, 0.1657, 0.975], ["O", 0.467, 0.6774, 0.5533], ["O", 0.2305, 0.3051, 0.533], ["O", 0.3491, 0.9433, 0.9704], ["O", 0.1145, 0.5557, 0.5383], ["O", 0.1781, 0.8887, 0.8367], ["N", 0.4409, 0.6356, 0.9679], ["N", 0.3769, 0.9888, 0.5346], ["Sc", 0.2813, 0.5739, 0.9197], ["O", 0.4037, 0.3263, 0.8073], ["O", 0.1093, 0.0514, 0.6232], ["Sc", 0.6872, 0.3971, 0.5094], ["O", 0.5746, 0.0823, 0.6897], ["O", 0.3096, 0.8819, 0.6666], ["O", 0.5453, 0.3397, 0.973], ["O", 0.1344, 0.0782, 0.712], ["Sc", 0.1878, 0.6728, 0.8256], ["Sc", 0.1831, 0.9944, 0.7779], ["N", 0.1409, 0.808, 0.7433], ["O", 0.4049, 0.1493, 0.4534], ["O", 0.5108, 0.3767, 0.5529], ["O", 0.1735, 0.4466, 0.9546], ["O", 0.9867, 0.633, 0.8024], ["N", 0.3092, 0.5126, 0.6106], ["O", 0.9188, 0.6166, 0.4534], ["O", 0.5649, 0.7722, 0.7209], ["O", 0.6083, 0.204, 0.4872], ["O", 0.8199, 0.6212, 0.7229], ["Sc", 0.3743, 0.4406, 0.7538], ["O", 0.0662, 0.6564, 0.6668], ["Sc", 0.4617, 0.3535, 0.624], ["Sc", 0.5089, 0.7241, 0.8325], ["Sc", 0.6184, 0.3331, 0.8135], ["N", 0.8413, 0.4748, 0.5464], ["O", 0.8218, 0.3949, 0.7997], ["O", 0.0217, 0.9897, 0.5283], ["O", 0.6674, 0.8398, 0.8044], ["Sc", 0.6683, 0.0223, 0.8372], ["Sc", 0.9679, 0.9302, 0.5887], ["N", 0.6436, 0.5352, 0.4578], ["O", 0.1139, 0.1949, 0.8051], ["O", 0.3457, 0.7199, 0.8733]]}, "structure_after_r2scan": {"lattice_angstrom": [[8.708, 4.354, 0.0], [-4.354, 8.708, 0.0], [0.0, 0.0, 30.464]], "sites_fractional": [["Si", 0.0014, 0.9992, 0.4256], ["Si", 0.2848, 0.0949, 0.422], ["Si", 0.2184, 0.4074, 0.4243], ["Si", 0.5036, 0.5005, 0.4277], ["Si", 0.4357, 0.8057, 0.4368], ["Si", 0.7078, 0.9039, 0.4293], ["Si", 0.5702, 0.1927, 0.4326], ["Si", 0.924, 0.3056, 0.4314], ["Si", 0.7811, 0.5902, 0.4263], ["Si", 0.0676, 0.6993, 0.4335], ["C", 0.2493, 0.2523, 0.39], ["C", 0.3526, 0.9429, 0.3943], ["C", 0.455, 0.6544, 0.395], ["C", 0.5474, 0.3448, 0.3942], ["C", 0.6499, 0.0553, 0.3956], ["C", 0.7507, 0.7508, 0.393], ["C", 0.8513, 0.4441, 0.3932], ["C", 0.9535, 0.1534, 0.3935], ["C", 0.046, 0.8458, 0.3935], ["C", 0.1512, 0.5604, 0.3956], ["Si", 0.099, 0.2016, 0.3557], ["Si", 0.2014, 0.8947, 0.358], ["Si", 0.3026, 0.6072, 0.3589], ["Si", 0.4017, 0.2992, 0.3559], ["Si", 0.5004, 0.9993, 0.3579], ["Si", 0.6003, 0.7014, 0.3574], ["Si", 0.7, 0.3954, 0.3578], ["Si", 0.799, 0.1039, 0.3582], ["Si", 0.8981, 0.7986, 0.3567], ["Si", 0.0003, 0.5011, 0.3577], ["C", 0.15, 0.05, 0.3216], ["C", 0.45, 0.15, 0.3216], ["C", 0.35, 0.45, 0.3216], ["C", 0.65, 0.55, 0.3216], ["C", 0.55, 0.85, 0.3216], ["C", 0.85, 0.95, 0.3216], ["C", 0.75, 0.25, 0.3216], ["C", 0.05, 0.35, 0.3216], ["C", 0.95, 0.65, 0.3216], ["C", 0.25, 0.75, 0.3216], ["Si", 0.0, 0.0, 0.2858], ["Si", 0.3, 0.1, 0.2858], ["Si", 0.2, 0.4, 0.2858], ["Si", 0.5, 0.5, 0.2858], ["Si", 0.4, 0.8, 0.2858], ["Si", 0.7, 0.9, 0.2858], ["Si", 0.6, 0.2, 0.2858], ["Si", 0.9, 0.3, 0.2858], ["Si", 0.8, 0.6, 0.2858], ["Si", 0.1, 0.7, 0.2858], ["C", 0.25, 0.25, 0.2501], ["C", 0.35, 0.95, 0.2501], ["C", 0.45, 0.65, 0.2501], ["C", 0.55, 0.35, 0.2501], ["C", 0.65, 0.05, 0.2501], ["C", 0.75, 0.75, 0.2501], ["C", 0.85, 0.45, 0.2501], ["C", 0.95, 0.15, 0.2501], ["C", 0.05, 0.85, 0.2501], ["C", 0.15, 0.55, 0.2501], ["Si", 0.1, 0.2, 0.2144], ["Si", 0.2, 0.9, 0.2144], ["Si", 0.3, 0.6, 0.2144], ["Si", 0.4, 0.3, 0.2144], ["Si", 0.5, 1.0, 0.2144], ["Si", 0.6, 0.7, 0.2144], ["Si", 0.7, 0.4, 0.2144], ["Si", 0.8, 0.1, 0.2144], ["Si", 0.9, 0.8, 0.2144], ["Si", 1.0, 0.5, 0.2144], ["C", 0.15, 0.05, 0.1787], ["C", 0.45, 0.15, 0.1787], ["C", 0.35, 0.45, 0.1787], ["C", 0.65, 0.55, 0.1787], ["C", 0.55, 0.85, 0.1787], ["C", 0.85, 0.95, 0.1787], ["C", 0.75, 0.25, 0.1787], ["C", 0.05, 0.35, 0.1787], ["C", 0.95, 0.65, 0.1787], ["C", 0.25, 0.75, 0.1787], ["Si", 0.0, 0.0, 0.1429], ["Si", 0.3, 0.1, 0.1429], ["Si", 0.2, 0.4, 0.1429], ["Si", 0.5, 0.5, 0.1429], ["Si", 0.4, 0.8, 0.1429], ["Si", 0.7, 0.9, 0.1429], ["Si", 0.6, 0.2, 0.1429], ["Si", 0.9, 0.3, 0.1429], ["Si", 0.8, 0.6, 0.1429], ["Si", 0.1, 0.7, 0.1429], ["C", 0.25, 0.25, 0.1072], ["C", 0.35, 0.95, 0.1072], ["C", 0.45, 0.65, 0.1072], ["C", 0.55, 0.35, 0.1072], ["C", 0.65, 0.05, 0.1072], ["C", 0.75, 0.75, 0.1072], ["C", 0.85, 0.45, 0.1072], ["C", 0.95, 0.15, 0.1072], ["C", 0.05, 0.85, 0.1072], ["C", 0.15, 0.55, 0.1072], ["Si", 0.1013, 0.2022, 0.0717], ["Si", 0.1989, 0.8972, 0.0721], ["Si", 0.297, 0.5968, 0.0692], ["Si", 0.4002, 0.2967, 0.0716], ["Si", 0.5019, 0.9949, 0.072], ["Si", 0.5994, 0.6991, 0.0705], ["Si", 0.6993, 0.4023, 0.0715], ["Si", 0.7981, 0.1028, 0.072], ["Si", 0.8988, 0.8037, 0.0705], ["Si", 0.004, 0.5041, 0.0691], ["C", 0.1486, 0.0481, 0.0385], ["C", 0.4522, 0.143, 0.0378], ["C", 0.3499, 0.4404, 0.0339], ["C", 0.6489, 0.5489, 0.0344], ["C", 0.5486, 0.8476, 0.0344], ["C", 0.8437, 0.9564, 0.0359], ["C", 0.7504, 0.2539, 0.0366], ["C", 0.0557, 0.3519, 0.0333], ["C", 0.9523, 0.6576, 0.0326], ["C", 0.2454, 0.7515, 0.0337], ["Si", 0.9921, 0.0208, 0.0037], ["Si", 0.3045, 0.0774, 0.0047], ["Si", 0.2149, 0.3641, 0.9954], ["Si", 0.4979, 0.4963, 0.9986], ["Si", 0.4014, 0.7867, 0.999], ["Si", 0.696, 0.9058, 0.9982], ["Si", 0.6022, 0.1947, 0.0033], ["Si", 0.8987, 0.3089, 0.0012], ["Si", 0.7985, 0.6054, 1.0], ["Si", 0.0903, 0.7376, 0.9949], ["O", 0.6733, 0.6914, 0.6457], ["Sc", 0.2388, 0.4611, 0.6792], ["Sc", 0.6168, 0.9795, 0.749], ["N", 0.3836, 0.198, 0.6238], ["O", 0.393, 0.6704, 0.7906], ["N", 0.5817, 0.8648, 0.4641], ["O", 0.9101, 0.256, 0.7258], ["O", 0.4181, 0.5974, 0.6996], ["Sc", 0.3837, 0.1289, 0.6965], ["Sc", 0.3321, 0.9558, 0.8881], ["N", 0.9105, 0.9353, 0.6599], ["O", 0.8484, 0.4549, 0.9759], ["N", 0.0688, 0.3685, 0.6425], ["Sc", 0.8725, 0.731, 0.6577], ["Sc", 0.275, 0.3166, 0.851], ["Sc", 0.4221, 0.2085, 0.5217], ["O", 0.3673, 0.3279, 0.7091], ["Sc", 0.2236, 0.8887, 0.5162], ["O", 0.1616, 0.4823, 0.7439], ["O", 0.2054, 0.827, 0.5827], ["O", 0.0895, 0.7623, 0.4819], ["Sc", 0.1854, 0.2551, 0.5979], ["O", 0.3539, 0.1669, 0.8908], ["O", 0.9501, 0.7275, 0.5931], ["Sc", 0.1457, 0.6423, 0.6051], ["O", 0.6806, 0.2258, 0.8706], ["O", 0.7497, 0.7535, 0.975], ["O", 0.2275, 0.5172, 0.8568], ["O", 0.6628, 0.4165, 0.6592], ["O", 0.1272, 0.6784, 0.9475], ["Sc", 0.8801, 0.3666, 0.6086], ["O", 0.6902, 0.1474, 0.7859], ["Sc", 0.0328, 0.371, 0.5202], ["N", 0.4121, 0.0023, 0.7544], ["O", 0.981, 0.2337, 0.5661], ["O", 0.0835, 0.3605, 0.4521], ["Sc", 0.1391, 0.9001, 0.6837], ["Sc", 0.5477, 0.1613, 0.9133], ["O", 0.1484, 0.0452, 0.4516], ["O", 0.6169, 0.4317, 0.7491], ["N", 0.6417, 0.0561, 0.9696], ["O", 0.648, 0.5756, 0.8345], ["Sc", 0.9516, 0.6639, 0.5294], ["Sc", 0.3855, 0.7893, 0.7315], ["O", 0.0371, 0.8893, 0.9749], ["Sc", 0.5674, 0.8858, 0.5404], ["O", 0.8121, 0.2014, 0.6427], ["Sc", 0.4789, 0.7202, 0.6262], ["Sc", 0.3619, 0.534, 0.5439], ["O", 0.3571, 0.4496, 0.4547], ["O", 0.2583, 0.2088, 0.977], ["O", 0.8583, 0.9609, 0.4549], ["Sc", 0.7109, 0.2774, 0.7073], ["Sc", 0.7146, 0.015, 0.6319], ["O", 0.5416, 0.9751, 0.8752], ["Sc", 0.813, 0.6341, 0.7978], ["Sc", 0.0528, 0.6598, 0.7396], ["N", 0.7681, 0.9859, 0.5654], ["Sc", 0.0197, 0.3445, 0.7733], ["N", 0.866, 0.2792, 0.482], ["Sc", 0.3438, 0.9942, 0.6054], ["Sc", 0.9988, 0.165, 0.6739], ["O", 0.3381, 0.7601, 0.4764], ["Sc", 0.8707, 0.0889, 0.5185], ["Sc", 0.6361, 0.5955, 0.7045], ["O", 0.5367, 0.9141, 0.6094], ["O", 0.9475, 0.1628, 0.9763], ["O", 0.4876, 0.6964, 0.5588], ["O", 0.2485, 0.3159, 0.5354], ["O", 0.3475, 0.9393, 0.9719], ["O", 0.135, 0.5647, 0.5422], ["O", 0.2118, 0.9257, 0.8375], ["N", 0.4401, 0.6386, 0.9698], ["N", 0.3893, 0.0118, 0.5381], ["Sc", 0.2807, 0.5933, 0.9194], ["O", 0.4416, 0.3542, 0.8148], ["O", 0.1343, 0.0643, 0.6237], ["Sc", 0.7044, 0.4033, 0.5097], ["O", 0.6057, 0.1016, 0.6932], ["O", 0.3387, 0.875, 0.6662], ["O", 0.5482, 0.3366, 0.9731], ["O", 0.165, 0.0939, 0.7117], ["Sc", 0.2123, 0.7119, 0.8253], ["Sc", 0.2152, 0.0242, 0.7774], ["N", 0.1726, 0.8287, 0.7466], ["O", 0.4106, 0.1483, 0.4525], ["O", 0.5249, 0.3845, 0.5519], ["O", 0.2135, 0.4277, 0.9473], ["O", 0.0099, 0.6748, 0.8049], ["N", 0.3349, 0.5245, 0.6132], ["O", 0.9194, 0.6261, 0.4552], ["O", 0.5946, 0.7876, 0.7278], ["O", 0.6119, 0.2229, 0.4837], ["O", 0.8449, 0.6435, 0.7252], ["Sc", 0.4067, 0.462, 0.7608], ["O", 0.0883, 0.6787, 0.6702], ["Sc", 0.4964, 0.372, 0.6198], ["Sc", 0.5357, 0.7407, 0.837], ["Sc", 0.6595, 0.3567, 0.8166], ["N", 0.8606, 0.4841, 0.5473], ["O", 0.8567, 0.427, 0.8014], ["O", 0.0387, 0.9814, 0.5295], ["O", 0.7004, 0.8518, 0.8098], ["Sc", 0.7054, 0.0395, 0.84], ["Sc", 0.9949, 0.939, 0.5915], ["N", 0.6467, 0.5361, 0.4583], ["O", 0.151, 0.225, 0.806], ["O", 0.3654, 0.7494, 0.8779]]}, "definitions": "The barrier for holes is the channel's valence edge less the insulator's, and that for electrons is the insulator's conduction edge less the channel's. By our own rule, the glass's valence edge passes over one filled level for every 20 anions, which in oxides usually puts it 0.2 to 0.7 eV under the highest, and with nitrogen can put it further. Its conduction edge passes over up to as many empty levels that are spread over fewer than ten atoms.", "run_times": ["r²SCAN and HSE06 on the channel's crystal in our DFT code (8 atoms): 9 s on 16 vCPUs (AMD EPYC).", "melt, quench and vibrations of the glass with PET-MAD, 6 runs (111 atoms): 2,150 to 3,052 s each on 4 vCPUs (AMD EPYC).", "r²SCAN relaxation of the glass in our DFT code, 6 runs (111 atoms): 110 to 564 s each on 16 vCPUs (AMD EPYC).", "levels of the glass in our DFT code, once with HSE06 and twice with dielectric-dependent PBE0, 6 runs (111 atoms): 247 to 531 s each on 16 vCPUs (AMD EPYC).", "melt and quench of the insulator on the channel with PET-MAD, 10 runs (238 atoms): 1,151 to 2,953 s each on 16 vCPUs (AMD EPYC).", "r²SCAN relaxation of the stack in our DFT code, 10 runs (238 atoms): 94 to 284 s each on 16 vCPUs (AMD EPYC, Intel Xeon)."]}